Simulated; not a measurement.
{"formula": "Bi10Mo3O24", "space_group": "C2", "property": "Bader charges", "method": {"name": "r²SCAN, with Bader's analysis of the density", "program": "our DFT code", "known_error": "In our tests on over 100 crystals, our DFT code's and VASP's mean charges of an element differed by 0.01 e in the median, and by about 0.3 e at most, in perchlorates, where our DFT code's match a calculation with all the electrons."}, "notes": ["Sites are numbered by element in the order of the structure's list, and are given only where an element's atoms differ by 0.05 e or more.", "A Bader charge is not an oxidation state: in a salt it's usually smaller, and in an alloy it also counts how the atoms share the space.", "Our own script averages the atoms' charges, and gives any maximum of the density on a bond between two like atoms of a non-metal or metalloid to those atoms.", "The values leave out spin–orbit coupling.", "The remaining notes are on the crystal's structure and ground state.", "With spin–orbit coupling a gap in r²SCAN is usually too narrow, so it needn't be nearer the real one than the gap without."], "caution": "The crystal's structure or ground state is in some doubt; see the notes after the results.", "values": {"mean_charges_e": {"Bi": 1.98, "Mo": 2.71, "O": -1.16}, "charges_of_unlike_sites_e": {"Bi1": 2.01, "Bi2": 1.99, "Bi3": 2.01, "Bi4": 1.96, "Bi5": 1.93, "O1": -1.24, "O2": -1.24, "O3": -1.08, "O4": -1.1, "O5": -1.08, "O6": -1.24, "O7": -1.08, "O8": -1.24, "O9": -1.09, "O10": -1.1, "O11": -1.23, "O12": -1.24, "O13": -1.25}, "mean_basin_volumes_Å3": {"Bi": 19.4, "Mo": 10.4, "O": 14.9}}, "structure": {"cell": {"a": 23.731, "b": 5.658, "c": 8.728, "beta": 95.89}, "sites": [["Bi", "4c", 0.0367, 0.0003, 0.3241], ["Bi", "4c", 0.0759, 0.5, 0.5908], ["Bi", "4c", 0.1483, 0.4789, 0.2475], ["Bi", "4c", 0.1929, 0.9183, 0.5457], ["Bi", "4c", 0.2396, 0.4765, 0.8127], ["Mo", "2a", 0, 0.5171, 0], ["Mo", "4c", 0.1265, 0.9575, 0.9251], ["O", "2b", 0, 0.2048, 0.5], ["O", "2b", 0, 0.7187, 0.5], ["O", "4c", 0.0101, 0.3475, 0.8353], ["O", "4c", 0.06, 0.6988, 0.0511], ["O", "4c", 0.0757, 0.8921, 0.7665], ["O", "4c", 0.1029, 0.2668, 0.4051], ["O", "4c", 0.1086, 0.1363, 0.0815], ["O", "4c", 0.1084, 0.7557, 0.4246], ["O", "4c", 0.171, 0.7154, 0.9891], ["O", "4c", 0.1756, 0.1389, 0.8372], ["O", "4c", 0.1756, 0.5725, 0.6438], ["O", "4c", 0.222, 0.7493, 0.3477], ["O", "4c", 0.2231, 0.2641, 0.3131]], "relaxed_in": "r²SCAN", "starting_structure": "a calculated one from the Materials Project"}, "ground_state": {"method": "r²SCAN", "program": "our DFT code", "energy_above_hull_meV_per_atom": 0, "magnetic_order": "none"}, "notes_on_the_results": {"notes": ["The remaining notes are on the crystal's structure and ground state.", "The ground state's band edges weren't searched for again with spin–orbit coupling, so its gap with that may be too wide.", "Without spin–orbit coupling, a wide gap in r²SCAN of an oxide of Bi is typically within about 10% of the measured edge of absorption."]}, "run_times": {"this_property": ["Our DFT code, r²SCAN single point with Bader charges (37 atoms, 80 k-points): 23 s on 16 vCPUs (AMD EPYC)."]}}